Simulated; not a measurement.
{"formula": "ScVRh2Sb2", "space_group": "Pmn2_1", "property": "electric field gradients and quadrupole couplings", "method": {"name": "r²SCAN", "program": "dft", "known_error": "In our tests on 74 crystals, 83 quadrupole couplings of various elements lay typically 10% from the measured ones, and within 25% four times in five, though small ones can be far off."}, "notes": ["The gradients are for atoms at rest. Vzz is the tensor's principal value of largest size. A coupling is the size of eQVzz/h, for the isotope's tabulated quadrupole moment Q (Stone, IAEA, INDC(NDS)-0833, 2021). A site's number counts its element's sites in the structure's order.", "Spin–orbit coupling is left out, which can move the gradients at and beside Sb. In our tests it moved some heavy elements' by next to nothing, and Bi's in Bi₂Se₃ by over half."], "caution": "Some of these results are doubtful; see the notes after them.", "structure": {"cell": {"a": 4.366, "b": 8.651, "c": 6.133}, "sites": [["Sc", "2a", 0, 0.125, 0], ["V", "2a", 0, 0.6221, 0.0225], ["Rh", "2a", 0, 0.3892, 0.2792], ["Rh", "2a", 0, 0.8536, 0.2402], ["Sb", "2a", 0, 0.1232, 0.4958], ["Sb", "2a", 0, 0.627, 0.5325]], "relaxed_in": "r²SCAN", "starting_structure": "a calculated one from the Open Quantum Materials Database"}, "values": {"sites": {"Sc": {"Vzz_1e21_V_per_m2": 0.96, "asymmetry": 0.24, "isotope": "45Sc", "quadrupole_coupling_size_MHz": 5.11, "highest_NQR_line_MHz": 1.09}, "V": {"Vzz_1e21_V_per_m2": -1.2, "asymmetry": 0.14, "isotope": "51V", "quadrupole_coupling_size_MHz": 1.5, "highest_NQR_line_MHz": 0.321}, "Rh1": {"Vzz_1e21_V_per_m2": -3.96, "asymmetry": 0.1}, "Rh2": {"Vzz_1e21_V_per_m2": 9.31, "asymmetry": 0.25}, "Sb1": {"Vzz_1e21_V_per_m2": 3.76, "asymmetry": 0.99, "isotope": "121Sb", "quadrupole_coupling_size_MHz": 49.4, "highest_NQR_line_MHz": 13.1}, "Sb2": {"Vzz_1e21_V_per_m2": 2.63, "asymmetry": 0.88, "Vzz_axis": "at 36° to its shortest bond (to Rh)", "isotope": "121Sb", "quadrupole_coupling_size_MHz": 34.5, "highest_NQR_line_MHz": 9.31}}}, "ground_state": {"method": "r²SCAN", "program": "dft", "energy_above_hull_meV_per_atom": 0, "magnetic_order": "none"}, "notes_on_the_results": {"notes": ["By Löwdin's projections, Sb1's p orbital along the axis of Vzz holds 1.24 electrons, and the two across it 1.26 each on average; Sb2's p orbital along the axis of Vzz holds 1.21 electrons, and the two across it 1.24 each on average. These counts move charge from anions to cations, so they compare only between sites with like neighbours, and to about 0.03 electron. In our tests an imbalance of under 0.2 electron followed the gradient poorly.", "Where the asymmetry is near 1, Vzz's sign and axis say little.", "The remaining notes are on the crystal's structure and ground state.", "In r²SCAN, a gap as narrow as this crystal's is often half the real one, or less."]}, "run_times": {"this_property": ["r²SCAN single point with electric field gradients (12 atoms, 180 k-points): 35 s on 4 vCPUs (AMD EPYC).", "r²SCAN single point (12 atoms, 180 k-points): 48 s on 4 vCPUs (AMD EPYC).", "Together these used 5.5 vCPU-minutes."]}}